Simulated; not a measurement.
{"formula": "Ru", "space_group": "P6_3/mmc", "property": "relaxed structure and ground state", "method": {"name": "r²SCAN", "program": "dft", "in_general": "The crystal is relaxed with density functional theory in a plane-wave PAW code, using r²SCAN, a meta-GGA functional, with spin. DFT starts from a learned potential's guess (PET-MAD or PET-OMat) where that lies near the starting structure, and from the starting structure too where the guess goes far. A few collinear magnetic orders are tried wherever a moment survives, and the relaxation keeps the starting symmetry unless such an order lowers it. All this is at 0 K, for perfectly ordered crystals, without zero-point energy, spin–orbit coupling, a Hubbard U or long-range dispersion forces."}, "values": {"volume_Å3_per_atom": 13.49, "density_g_per_cm3": 12.44, "formation_energy_eV_per_atom": 0.001, "cohesive_energy_eV_per_atom": 6.3, "band_gap_eV": 0.0, "magnetic_order": "none"}, "structure": {"cell": {"a": 2.704, "c": 4.261}, "sites": [["Ru", "2c", "1/3", "2/3", 0.25]], "relaxed_in": "r²SCAN", "starting_structure": "a measured one from the Crystallography Open Database", "before_relaxation": {"space_group": "P6_3/mmc", "cell": {"a": 2.706, "c": 4.282}, "sites": [["Ru", "2c", "1/3", "2/3", 0.25]]}}, "measured": ["Measured at an unlisted temperature: a = 2.706 Å and c = 4.282 Å (Zapiski Vserossijskogo Mineralogicheskogo Obshchestva 127, 41, 1998; COD 9017842). The relaxed volume is 0.6% smaller."], "notes_on_the_results": {"notes": ["Relaxed Ru: space group P6_3/mmc, 2 atoms in the primitive cell, 13.49 Å³ per atom, 12.44 g/cm³", "Neighbours: Ru has 12 Ru (6 at 2.64 and 6 at 2.70 Å) [anticuboctahedron].", "Formation energy: 0.001 eV per atom, from hcp Ru (space group P6_3/mmc).", "Magnetism: no moments. No lower state came from starting with parallel spins.", "Band gap (r²SCAN): none, so it is a metal. The density of states at the Fermi level, averaged over about 0.1 eV, is 0.77 per eV per atom."]}, "run_times": {"this_calculation": ["r²SCAN single point, 3 runs (2 atoms): from 3 s (2,560 k-points, light settings) to 17 s (2,560 k-points, spin-polarised, light settings) on 4 vCPUs (AMD EPYC), summing to 26 s.", "r²SCAN relaxation, 2 runs (2 atoms, 4 steps): 18 s (3,888 k-points) and 26 s (9,216 k-points) on 4 vCPUs.", "r²SCAN single point with band energies (2 atoms, 2,025 k-points, bands at 549 k-points): 9 s on 4 vCPUs (AMD EPYC).", "Together these used 5.3 vCPU-minutes."]}}